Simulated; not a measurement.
{"formula": "Hf4CuGe4", "space_group": "C2/m", "property": "electric field gradients and quadrupole couplings", "method": {"name": "r²SCAN", "program": "dft", "known_error": "In our tests on 74 crystals, 83 quadrupole couplings of various elements lay typically 10% from the measured ones, and within 25% four times in five, though small ones can be far off."}, "notes": ["The gradients are for atoms at rest. Vzz is the tensor's principal value of largest size. A coupling is the size of eQVzz/h, for the isotope's tabulated quadrupole moment Q (Stone, IAEA, INDC(NDS)-0833, 2021). A site's number counts its element's sites in the structure's order.", "Spin–orbit coupling is left out, which can move the gradients at and beside Hf. In our tests it moved some heavy elements' by next to nothing, and Bi's in Bi₂Se₃ by over half."], "structure": {"cell": {"a": 9.851, "b": 3.803, "c": 8.926, "beta": 110.64}, "sites": [["Hf", "4i", 0.1023, 0, 0.3797], ["Hf", "4i", 0.2477, 0, 0.8455], ["Cu", "2a", 0, 0, 0], ["Ge", "4i", 0.3738, 0, 0.388], ["Ge", "4i", 0.4625, 0, 0.1498]], "relaxed_in": "r²SCAN", "starting_structure": "a calculated one, made by putting other elements into a structure from the Materials Project or the Crystallography Open Database and relaxing it with the learned potential PET-OMat"}, "values": {"sites": {"Hf1": {"Vzz_1e21_V_per_m2": -8.01, "asymmetry": 0.45, "isotope": "177Hf", "quadrupole_coupling_size_MHz": 652, "highest_NQR_line_MHz": 137}, "Hf2": {"Vzz_1e21_V_per_m2": -4.75, "asymmetry": 0.02, "isotope": "177Hf", "quadrupole_coupling_size_MHz": 387, "highest_NQR_line_MHz": 83.0}, "Cu": {"Vzz_1e21_V_per_m2": -2.94, "asymmetry": 0.29, "Vzz_axis": "at 88° to its shortest bond (to Ge)", "isotope": "63Cu", "quadrupole_coupling_size_MHz": 15.6, "highest_NQR_line_MHz": 7.92}, "Ge1": {"Vzz_1e21_V_per_m2": -6.34, "asymmetry": 0.38, "isotope": "73Ge", "quadrupole_coupling_size_MHz": 30.0, "highest_NQR_line_MHz": 4.95}, "Ge2": {"Vzz_1e21_V_per_m2": 12.9, "asymmetry": 0.27, "isotope": "73Ge", "quadrupole_coupling_size_MHz": 61.2, "highest_NQR_line_MHz": 10.1}}}, "ground_state": {"method": "r²SCAN", "program": "dft", "energy_above_hull_meV_per_atom": 19, "magnetic_order": "none"}, "notes_on_the_results": {"notes": ["By Löwdin's projections, Cu's d orbitals hold 9.67 electrons, and dxy + dx²−y² − (dxz + dyz)/2 − dz² is −0.05, with z along the axis of Vzz. These counts move charge from anions to cations, so they compare only between sites with like neighbours, and to about 0.03 electron. A positive imbalance makes Vzz more positive, but uneven p orbitals, which aren't counted, often outweigh it.", "At Hf1, Hf2, Ge1 and Ge2, a coarser mesh of k-points may change the gradient by up to a quarter, or by 0.04 × 10²¹ V/m² where it is small."]}, "run_times": {"this_property": ["r²SCAN single point with electric field gradients, 2 runs (9 atoms): 44 s (1,296 k-points) and 1.9 min (2,904 k-points) on 16 vCPUs (Intel Xeon).", "r²SCAN single point (9 atoms, 675 k-points): 39 s on 16 vCPUs (Intel Xeon).", "Together these used 52 vCPU-minutes."]}}